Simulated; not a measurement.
{"formula": "Na4ScNp3N8", "space_group": "C2/m", "property": "relaxed structure and formation energy", "method": {"name": "r²SCAN", "program": "dft", "known_error": "On compounds of Pa to Cm in our tests, with or without rVV10, it missed over 50 measured formation enthalpies by 0.07 to 0.08 eV per atom and 147 volumes by 2.2% on average. Its competing phases and elements may have used any of our builds."}, "notes": ["A learned potential took the relaxation's first steps, and DFT finished it. No distortion of lower symmetry was looked for, except any that an order of spins or orbitals brings, so the crystal may be unstable against one.", "The values with spin–orbit coupling rest on a further run, with no atom moved and the spins started along c. All the others leave it out. With Pa to Cm we haven't tested the coupling's effect on the formation energy against measurement, and it can differ much between functionals and between programs.", "In our tests the cohesive energies of 22 transition metals missed by 0.4 eV per atom on average, and a compound carries its elements' errors in proportion.", "In our tests the cohesive energies of Th to Cm missed by up to 1 eV per atom.", "A label such as Na1 counts that element's sites, in the structure's order.", "The formation energy is relative to bcc Na, hcp Sc (ferromagnetic in r²SCAN, unlike the real metal; the moments lower that metal by about 40 meV per Sc atom), α-Np and N₂ molecules.", "A partly filled 5f shell has several states in r²SCAN, and a calculation can end in one that is up to 0.1 eV per atom above the lowest, with another gap and another ranking of the magnetic orders. In our tests, r²SCAN's volumes for metals with moments on uranium, plutonium or americium ran from 6% too small to 15% too large. An order of the 5f electrons can distort a crystal far more here than it really does: in our tests it strained a cubic one by 3.5%.", "The moments on neptunium are the spins alone, without the orbital moment, which opposes the spin and is usually as large or larger. The real moments on neptunium, and their order, may be quite different, and in many such metals they vanish.", "Neptunium has no stable isotope, so this crystal is radioactive.", "Its two gaps alone don't show whether spin–orbit coupling has inverted the bands.", "r²SCAN can give a metal moments that are too large, or that the real one lacks, and can choose the wrong order."], "caution": "Some of these results are doubtful; see the notes after them.", "structure": {"cell": {"a": 11.655, "b": 6.89, "c": 6.896, "beta": 125.76}, "sites": [["Na", "2a", 0, 0, 0], ["Na", "2b", 0, 0.5, 0], ["Na", "4e", 0.25, 0.25, 0], ["Sc", "2c", 0, 0, 0.5], ["Np", "2d", 0, 0.5, 0.5], ["Np", "4f", 0.25, 0.25, 0.5], ["N", "4i", 0.2343, 0, 0.6835], ["N", "4i", 0.2835, 0, 0.3082], ["N", "8j", 0.0284, 0.2562, 0.3159]], "relaxed_in": "r²SCAN", "before_relaxation": {"source": "a calculated one from the Alexandria database", "space_group": "R-3m", "cell": {"a": 6.826, "c": 16.939}, "sites": [["Na", "3a", 0, 0, 0], ["Na", "9e", 0.5, 0, 0], ["Sc", "3b", 0, 0, 0.5], ["Np", "9d", 0.5, 0, 0.5], ["N", "6c", 0, 0, 0.2286], ["N", "18h", 0.1597, 0.8403, 0.1059]]}}, "values": {"formation_energy_eV_per_atom": -1.146, "energy_above_hull_meV_per_atom": 8, "cohesive_energy_eV_per_atom": 4.88, "band_gap_eV": 0.0, "states_at_fermi_level_per_eV_per_atom": 0.04, "unenhanced_sommerfeld_coefficient_mJ_per_K2_per_mol_of_atoms": 0.09, "density_g_per_cm3": 7.1, "volume_Å3_per_atom": 14.04, "magnetic_order": "ferrimagnetic", "kind_of_order_is_decided_in_this_method": false, "net_moment_μB_per_formula_unit": 2.0, "formation_energy_with_spin_orbit_eV_per_atom": -1.187, "band_gap_with_spin_orbit_eV": 0.08, "dimensions_of_bonding": 3, "is_polar": false, "nearest_neighbours_Å": {"Np–N": 2.05, "Sc–N": 2.24, "Na–N": 2.54}, "neighbours": {"Na1": "6 N (4 at 2.67 and 2 at 2.69 Å) [NaN₆ octahedron, angles 81 to 99°]", "Na2": "6 N (2 at 2.54 and 4 at 2.61 Å) [NaN₆ octahedron, angles 78 to 102°]", "Na3": "6 N (2 at 2.58, 2 at 2.65 and 2 at 2.70 Å) [NaN₆ octahedron, angles 78 to 102°]", "Sc": "6 N (2 at 2.24 and 4 at 2.31 Å), 6 Np (4 at 3.38 and 2 at 3.44 Å) and 6 Na (4 at 3.41 and 2 at 3.45 Å) [ScN₆ octahedron, angles 78 to 102°]", "Np1": "6 N (2 at 2.05 and 4 at 2.24 Å), 4 Np at 3.38 Å, 6 Na (4 at 3.41 and 2 at 3.45 Å) and 2 Sc at 3.44 Å [NpN₆ octahedron, angles 80 to 100°]", "Np2": "6 N (2 at 2.11, 2 at 2.21 and 2 at 2.34 Å), 2 Sc at 3.38 Å, 4 Np (2 at 3.38 and 2 at 3.44 Å) and 6 Na (4 at 3.41 and 2 at 3.45 Å) [NpN₆ octahedron, uneven bonds, angles 77 to 103°]", "N1 and N3": "2 Np at 2.11 to 2.24 Å, 1 Sc at 2.24 to 2.31 Å and 3 Na at 2.54 to 2.70 Å", "N2": "3 Np (1 at 2.05 and 2 at 2.34 Å) and 3 Na (2 at 2.58 and 1 at 2.69 Å)"}, "shortest_distances_of_other_pairs_Å": {"Na–Na": 3.38}, "lowest_mixture_of_other_formulas": [{"formula": "NaNpN2", "space_group": "C2/m", "share_of_atoms": 0.75, "formation_energy_eV_per_atom": -1.157, "structure_is_from": "OQMD"}, {"formula": "ScN", "space_group": "Fm-3m", "share_of_atoms": 0.125, "formation_energy_eV_per_atom": -2.18, "structure_is_from": "the Materials Project"}, {"formula": "NaN2", "space_group": "P4/mmm", "share_of_atoms": 0.094, "formation_energy_eV_per_atom": -0.142, "structure_is_from": "OQMD"}, {"formula": "Na", "share_of_atoms": 0.031}], "energy_above_that_mixture_meV_per_atom": 8}, "notes_on_the_results": {"notes": ["The hull is built from a list of measured and predicted phases of these elements, in the same method. Most of those were relaxed by a learned potential and then loosely by DFT, which in a few left the potential's cell as it was. Where a further search of such a phase's structure and magnetic order ended lower and lowers the hull, that result counts.", "The states at the Fermi level are averaged over about 0.1 eV. Its bands overlap so little that this average may be what gives it most of them, so they and the Sommerfeld coefficient are only rough.", "The crystal's relaxation began in space group R-3m with 16 atoms in the primitive cell, and didn't keep that symmetry.", "Through their 6 N, Na1 and Na3 each share edges with 6 Na, 2 Sc and 4 Np, and corners with 6 Np. Through its 6 N, Na2 shares edges with 6 Na and 6 Np, and corners with 6 Sc. Through its 6 N, Sc shares edges with 6 Na and 6 Np, and corners with 6 Na. Through its 6 N, each Np shares edges with 6 Na, 2 Sc and 4 Np, and corners with 6 Na.", "No other structure of this formula was found to lie lower.", "The magnetic order is undecided, since the lowest states are too close to rank with confidence.", "Any gap is under 0.05 eV, as the valence and conduction bands touch or nearly do. DFT can miss strong correlation in the 5f bands of neptunium, so the real states at the Fermi level may be quite different.", "Its bands, in r²SCAN, touch or overlap only slightly, and that functional can close a real gap."]}, "run_times": {"relaxation_and_ground_state": ["The learned potential PET-OMat, first guess at the structure, which DFT may not use (16 atoms): 8 s on 4 vCPUs (AMD EPYC).", "r²SCAN single point, 3 runs (16 atoms): from 11 s (5×5×5 k-mesh, light settings) to 49 s (5×5×5 k-mesh, spin-polarised, light settings) on 4 vCPUs, summing to 80 s.", "r²SCAN single point, 21 runs (spin-polarised): from 17 s (16 atoms, 50 k-points) to 5.3 min (32 atoms, 512 k-points) on 16 vCPUs, summing to 43 min.", "r²SCAN relaxation, 6 runs (spin-polarised): from 67 s (16 atoms, 6×6×6 k-mesh, 6 steps) to 6.8 min (16 atoms, 192 k-points, 12 steps) on 16 vCPUs, summing to 20 min.", "r²SCAN single point with band energies, 5 runs (16 atoms, 1,024 k-points, spin-polarised): from 2.4 min (bands at 52 k-points) to 5.0 min (bands at 291 k-points) on 16 vCPUs, summing to 16 min.", "r²SCAN single point with density of states (16 atoms, 75 k-points, 600-point k-mesh for the density of states, spin-polarised): 48 s on 16 vCPUs (Intel Xeon).", "r²SCAN+SOC single point with density of states (16 atoms, 75 k-points, 600-point k-mesh for the density of states): 2.9 min on 16 vCPUs (AMD EPYC).", "r²SCAN+SOC single point with band energies, 2 runs (16 atoms, 75 k-points): 2.2 min (bands at 18 k-points) and 8.0 min (with a search for the band edges over many further k-points) on 16 vCPUs (AMD EPYC).", "Together these used 25 vCPU-hours."]}}